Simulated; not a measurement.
{"formula": "BN", "space_group": "F-43m", "property": "the elastic constants, and the bulk, shear and Young's moduli", "method": {"name": "small strains, starting from the crystal as relaxed in PBE+D3", "program": "our DFT code", "run_in": "PBE+D3", "as_run": ["Our DFT code strained the relaxed crystal, in PBE+D3."], "in_general": "The cell is strained slightly along each independent direction, its atoms are relaxed, and the elastic constants are read from the stresses, in the ground state's own method and magnetic order. The moduli are Hill's means for a dense polycrystal at 0 K. They say how a perfect crystal gives at first, and nothing of when it yields or breaks. Our DFT code, VASP or ABINIT gives the forces and stresses, and our own scripts fit the constants to them. Outside our DFT code they also relax the atoms, and they correct VASP's stress for its cutoff."}, "notes": ["Our DFT code strained the relaxed crystal, in PBE+D3."], "values": {"bulk_modulus_in_GPa": 381, "shear_modulus_in_GPa": 391, "Young's_modulus_in_GPa": 875}, "structure": {"cell": {"a": 3.607}, "sites": [["B", "4a", 0, 0, 0], ["N", "4c", 0.25, 0.25, 0.25]], "relaxed_in": "PBE+D3", "starting_structure": "a measured one from the Crystallography Open Database"}, "notes_on_the_results": {"notes": ["Elastic constants in GPa (atoms relaxed under strains of about 1%): C₁₁ = 794, C₁₂ = 175, C₄₄ = 458.", "A polycrystal, by Hill's mean: bulk modulus 381 GPa, shear modulus 391 GPa, Young's modulus 875 GPa, Poisson's ratio 0.12."]}, "run_times": {"this_calculation": ["Our DFT code, PBE+D3 relaxation in a fixed cell for the elastic constants, 2 runs (2 atoms, 11×11×11 k-mesh, 3 steps): 2 s each on 4 vCPUs (Intel Xeon)."]}}